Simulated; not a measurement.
{"formula": "SrPt2B", "space_group": "P6_222", "property": "orbital make-up of the electronic states", "method": {"name": "r²SCAN, with Löwdin's projections of the states", "program": "our DFT code", "known_error": "In our tests on 61 crystals, our DFT code and VASP agreed within 0.05 eV on a centre and 1 point on a share nine times in ten, but another choice of orbitals often changes a share by 10 to 60% of itself, and typically moves a centre by 0.1 eV, or by 0.3 for an early metal's d and 0.7 for a metal's p."}, "notes": ["Our DFT code projects the states on free atoms' orbitals, made orthogonal by Löwdin's method, and our own script averages over energy, so counts and shares are approximate.", "A shell's centre is the mean energy of the middle 80% of its filled states, over all its element's atoms, and its marks are the means around their 10% and 90% points. Its count includes its share of the bonds, so a formally empty shell has one too.", "Energies are from the Fermi level, and states are counted down to −12 eV, or −17 for B 2p. A shell may have gaps between its marks, so its centre is a mean and needn't be a level. Weight in a distant band can pull a mark far out, and the centre too.", "Densities of states are of both spins, and are converged to about 5%, except beside narrow peaks and in dips. Those at the Fermi level are averaged over about 0.1 eV, so beside a steep edge they take in its tail.", "The rest of the states lies in shells that aren't named, such as most elements' outer s, or in no orbital, as between the atoms. Most metals' empty p shells aren't projected on, so their neighbours' counts and shares take in part of that weight.", "The empty d shell of Sr is projected on for the shares, and not for the counts.", "The d shell of Sr is wide enough to take in part of the neighbours' states, so its weight at the Fermi level can be too high.", "These states are calculated without spin–orbit coupling, which would split Pt 5d."], "structure": {"cell": {"a": 5.664, "c": 7.528}, "sites": [["Sr", "3c", 0.5, 0, 0], ["Pt", "6i", 0.1477, 0.2954, 0], ["B", "3d", 0.5, 0, 0.5]], "relaxed_in": "r²SCAN", "starting_structure": "a calculated one, made by putting other elements into a structure from the Materials Project or the Crystallography Open Database and relaxing it with the learned potential PET-OMat"}, "values": {"filled_shells": {"Pt 5d": {"electrons_per_atom": 9.1, "centre_eV": -3.31, "lower_mark_eV": -5.4, "upper_mark_eV": -1.8}, "B 2p": {"electrons_per_atom": 2.6, "centre_eV": -3.95, "lower_mark_eV": -6.1, "upper_mark_eV": -0.7}}, "states_at_the_fermi_level_per_eV_per_atom": 0.48, "mean_states_per_eV_per_atom_in_ranges_from_the_fermi_level": {"−1.5 to 0 eV": 0.34, "−0.3 to 0 eV": 0.4, "0 to 0.3 eV": 0.32, "0 to 1.5 eV": 0.28}, "shares_at_the_fermi_level_percent": {"Pt 5d": 30, "B 2p": 26, "Sr 4d": 20, "the rest": 23}, "states_at_the_fermi_level_per_eV_per_atom_of_its_element": {"Sr 4d": 0.4, "Pt 5d": 0.29, "B 2p": 0.51}}, "ground_state": {"method": "r²SCAN", "program": "our DFT code", "energy_above_hull_meV_per_atom": 42, "magnetic_order": "none"}, "notes_on_the_results": {"notes": ["Within 1.5 eV of the Fermi level the density of states, per eV and atom and averaged over about 0.1 eV, is highest (0.59) at +1.45 eV. Within 1.5 eV of the Fermi level it is lowest (0.15) at +1.00 eV."]}, "run_times": {"this_property": ["Our DFT code, r²SCAN single point with density of states, 2 runs (12 atoms, 245 k-points, 1,764-point k-mesh for the density of states): 28 to 29 s each on 16 vCPUs (AMD EPYC).", "Of these, the runs added for the analysis of the shells (methods run: r²SCAN) used 7.5 vCPU-minutes.", "Of these, the runs added for the analysis of the Fermi level (methods run: r²SCAN) used 7.7 vCPU-minutes.", "A calculation may also rest on runs that weren't added for it."]}}